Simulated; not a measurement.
{"formula": "DyYCu2O2Se2", "space_group": "P4mm", "property": "effective masses", "method": {"name": "r²SCAN without spin–orbit coupling or phonons, as the bare bands' conductivity masses, averaged over each edge's carriers at 300 K", "program": "Our DFT code and BoltzTraP2 26.3.1", "known_error": "We have no test with 4f electrons in the core, and in our tests against HSE06 with spin–orbit coupling, r²SCAN's mean masses were 8% off for the electrons of 12 semiconductors and 13% off for the holes of nine, which were mostly too light."}, "notes": ["A carrier's mass is the harmonic mean over directions.", "The distance to the next band is the least at one k-point, among the states within 0.1 eV of the edge.", "Real 4f levels, which are left out, can lie within the gap, and then take the place of a band edge.", "The remaining notes are on the crystal's structure and ground state.", "Dy is calculated as trivalent, with its 4f electrons held in the core, so their moment and levels are left out. Its PAW file is pslibrary's, regenerated with an added f projector that was set by agreement with VASP.", "r²SCAN puts Cu's and Ag's filled d levels too high, so such a compound's gap is typically 0.6 to 1.1 eV too narrow, and can close."], "structure": {"cell": {"a": 3.866, "c": 8.733}, "sites": [["Dy", "1a", 0, 0, 0], ["Y", "1b", 0.5, 0.5, 0.2561], ["Cu", "2c", 0.5, 0, 0.6291], ["O", "2c", 0.5, 0, 0.1279], ["Se", "1a", 0, 0, 0.4467], ["Se", "1b", 0.5, 0.5, 0.8105]], "relaxed_in": "r²SCAN", "starting_structure": "a calculated one from the Open Quantum Materials Database"}, "values": {"electron_mass_mₑ": 0.29, "electron_masses_by_direction_mₑ": {"in the ab plane": 0.25, "along c": 0.42}, "electron_density_of_states_mass_mₑ": 0.28, "effective_density_of_conduction_states_at_300_K_per_cm3": 3.7e+18, "conduction_bottom_at": "Γ", "distance_to_the_next_conduction_band_eV": 0.55, "hole_mass_mₑ": 0.85, "hole_masses_by_direction_mₑ": {"in the ab plane": 0.63, "along c": 3.0}, "hole_density_of_states_mass_mₑ": 2.5, "effective_density_of_valence_states_at_300_K_per_cm3": 1e+20, "valence_top_at": "Γ", "distance_to_the_next_valence_band_eV": 0.0}, "ground_state": {"method": "r²SCAN", "program": "our DFT code", "energy_above_hull_meV_per_atom": 12, "magnetic_order_without_4f_moments": "none"}, "notes_on_the_results": {"notes": ["Two bands meet at the valence top, to within 5 meV."]}, "run_times": {"this_property": ["Our DFT code, r²SCAN single point with band energies, 3 runs (8 atoms, 72 k-points): from 8 s (bands at 1 k-point) to 25 s (bands at 118 k-points) on 4 vCPUs (Intel Xeon), summing to 56 s.", "Our DFT code, r²SCAN single point with band energies, 4 runs (8 atoms, 72 k-points): from 12 s (bands at 249 k-points) to 21 s (bands at 320 k-points) on 16 vCPUs (Intel Xeon), summing to 64 s.", "BoltzTraP2, band interpolation and Boltzmann transport (8 atoms, 3 bands, 638 irreducible k-points): 34 s on 4 vCPUs (Intel Xeon).", "Together these used 23 vCPU-minutes."]}}